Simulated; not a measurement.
{"formula": "Ag2PbHgBr6", "space_group": "R3", "property": "refractive index and optical absorption", "method": {"name": "r²SCAN+rVV10 by independent particles, moved to HSE06's gap, without excitons, local fields, phonons or spin–orbit coupling", "program": "dft", "known_error": "In our tests on 54 crystals with direct gaps over 1.2 eV, it missed the refractive index measured below the gap by 3% on average, while Abbe numbers were about a quarter too high, and absorption near the edge was often only half the measured."}, "notes": ["If p, d or f levels of Pb and Hg form a band edge, spin–orbit coupling mixes them, which can brighten a weak or forbidden transition, though not one that parity forbids.", "The onsets share the error of HSE06's gap. In our tests on 80 compounds of Cu or Ag, HSE06 missed the measured gap by 0.35 eV on average, and was usually too narrow.", "In our tests on five halides of Tl or Pb, HSE06's gap with the coupling was 0.4 to 1.0 eV narrower than the measured one.", "Coordinates of k are in the reciprocal axes of the conventional cell.", "The remaining notes are on the crystal's structure and ground state.", "r²SCAN+rVV10 puts Cu's and Ag's filled d levels too high, so such a compound's gap is typically 1 to 2 eV too narrow, and can close."], "caution": "Some of these results are doubtful; see the notes after them.", "structure": {"cell": {"a": 7.178, "c": 19.753}, "sites": [["Ag", "3a", 0, 0, 0], ["Ag", "3a", 0, 0, 0.495], ["Pb", "3a", 0, 0, 0.1886], ["Hg", "3a", 0, 0, 0.6882], ["Br", "9b", 0.0045, 0.3299, 0.0874], ["Br", "9b", 0.0218, 0.7051, 0.5926]], "relaxed_in": "r²SCAN+rVV10", "starting_structure": "a calculated one from the Alexandria database"}, "values": {"refractive_index_at_long_wavelengths": 2.24, "electronic_permittivity": 5.01, "refractive_index_at_589_nm": 2.4, "refractive_index_at_589_nm_by_polarisation": {"across c": 2.41, "along c": 2.38}, "birefringence_at_long_wavelengths": 0.021, "birefringence_at_589_nm": 0.032, "abbe_number": null, "onset_of_direct_absorption_at_1_per_μm_eV": 2.68, "onset_above_band_gap_eV": 0.32, "onset_of_direct_absorption_at_10_per_μm_eV": 2.75, "direct_absorption_at_589_nm_per_μm": 0, "efficiency_of_an_ideal_solar_cell_0.5_μm_thick_by_direct_absorption_percent": 7.8}, "ground_state": {"method": "r²SCAN+rVV10", "program": "dft", "energy_above_hull_meV_per_atom": 41, "magnetic_order": "none"}, "notes_on_the_results": {"notes": ["Every transition is moved up by 0.82 eV, which makes the least direct gap 2.68 eV, as in HSE06. The band gap in HSE06 is 2.36 eV, and without phonons nothing is absorbed between the two.", "The transition across r²SCAN+rVV10's least direct gap, at a point near k = (0.47, −0.25, 0.42), is weak: its Kane energy 2|p|²/m is 0.13 eV, as a mean over polarisations (0.16 across c and 0.07 along c). The first transition at that point whose mean Kane energy is 1 eV or more lies 2.18 eV higher. But absorption is strong just above that gap, so the transition across the least direct gap doesn't describe the edge.", "Up to 10 eV, the mean ε₂, smoothed by 0.1 eV, has peaks of 2.8 at 3.4 eV, 6.2 at 5.5 eV and 4.5 at 8.0 eV.", "The mean index rises by 0.2120 from 656 to 486 nm, for an Abbe number of 6.6, which doesn't count, since the crystal absorbs at or near those wavelengths.", "Sunlight (AM1.5G) offers 8.1 mA/cm² above the band gap of 2.36 eV, of which a film 500 nm thick on a mirror, with no reflection at its front, absorbs 4.2 by direct transitions. With only the radiative loss of a perfect absorber with that gap, a film's efficiency would be 7.8%. With so indirect a gap a real film also absorbs with a phonon's help, as silicon does, and could be far more efficient.", "Spin–orbit coupling, which is left out, narrows the least direct gap by 0.14 eV, and may move the onsets by as much."]}, "run_times": {"this_property": ["HSE06 single point with band energies (10 atoms, 50 k-points, bands at 3 k-points): 54 s on 16 vCPUs (Intel Xeon).", "r²SCAN+rVV10 single point with independent-particle optics (10 atoms, 4×4×4 k-mesh, 110 bands, k·p interpolation between the k-points): 87 s on 4 vCPUs (Intel Xeon).", "r²SCAN+rVV10 single point with independent-particle optics (10 atoms, 4×4×4 k-mesh, 1 k-point for the optics, 20 empty bands): 83 s on 4 vCPUs (Intel Xeon).", "Together these used 26 vCPU-minutes."]}}